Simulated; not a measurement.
{"formula": "V3Ga", "space_group": "Pm-3n", "property": "sound speeds, the Debye temperature, and rough estimates of the thermal conductivity", "method": {"name": "Christoffel's equation for sound, starting from the crystal as relaxed in r²SCAN", "program": "dft", "run_in": "r²SCAN", "by_quantity": ["Debye temperature, longitudinal speed of sound, transverse speed of sound: r²SCAN, from the elastic constants"], "in_general": "The elastic constants, from strained cells in the ground state's own method, give the speeds and the Debye temperature. Cahill's model gives the conductivity of a glass, and Slack's formula a rough one for the crystal, with no scattering calculated and the anharmonicity guessed from Poisson's ratio. In our test on 51 measured crystals, with r²SCAN's elastic constants, Slack's was typically off by a factor of 2.6, either way. The ground state's own program gives the stresses. Our own scripts fit the elastic constants to them, and apply the published formulas."}, "structure": {"cell": {"a": 4.815}, "sites": [["V", "6c", 0.25, 0, 0.5], ["Ga", "2a", 0, 0, 0]], "relaxed_in": "r²SCAN", "starting_structure": "a calculated one from the Materials Project"}, "values": {"longitudinal_sound_speed_of_a_polycrystal_in_km/s": 5.84, "shear_sound_speed_of_a_polycrystal_in_km/s": 3.19, "Debye_mean_of_the_sound_speeds_in_km/s": 3.55, "highest_sound_speed_in_any_direction_in_km/s": 5.92, "lowest_sound_speed_in_any_direction_in_km/s": 3.11, "acoustic_impedance_of_a_polycrystal_in_MRayl": 38.7, "Debye_temperature_from_the_elastic_constants_in_K": 439, "least_lattice_thermal_conductivity_at_300_K_by_Cahill's_model_in_W/(m_K)": 1.02, "lattice_thermal_conductivity_at_300_K_by_Slack's_formula_in_W/(m_K)": null}, "notes_on_the_results": {"notes": ["Sound, from the elastic constants by the DFT code's r²SCAN: in a polycrystal 5.84 km/s lengthwise and 3.19 in shear, from a bulk modulus of 136 GPa, a shear modulus of 67.3 GPa and a density of 6.62 g/cm³. Its acoustic impedance is 38.7 MRayl.", "The three waves' speeds in km/s are 5.92, 3.11 and 3.11 along a. Over all directions they range from 3.11 to 5.92.", "Debye temperature: 439 K, from a mean speed of 3.55 km/s, which is over the single crystal's directions and weights the slowest waves most.", "Cahill's model gives 1.02 W/(m K) at 300 K for the conductivity that its lattice would have as a glass, which is roughly the least that it could have.", "In r²SCAN it is a metal, whose electrons carry and scatter heat, so Slack's estimate is left out."]}, "run_times": {"this_calculation": ["r²SCAN relaxation in a fixed cell for the elastic constants, 5 runs (8 atoms, 14×14×14 k-mesh, spin-polarised): from 2.5 min (2 steps) to 16 min (6 steps) on 16 vCPUs (AMD EPYC), summing to 55 min."]}}